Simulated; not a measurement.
{"formula": "Y3MoO7", "space_group": "C222_1", "property": "electric field gradients and quadrupole couplings", "method": {"name": "r²SCAN+U (U = 2.7 eV on Mo)", "program": "dft", "known_error": "In our tests on 74 crystals, none a known magnet or with a U, 83 quadrupole couplings lay typically 10% from the measured ones, but small ones can be far off, and in four salts with nearly degenerate d orbitals Fe's Mössbauer splittings were mostly 1.6 to 3 times too large."}, "notes": ["The gradients are for atoms at rest. Vzz is the tensor's principal value of largest size. A coupling is the size of eQVzz/h, for the isotope's tabulated quadrupole moment Q (Stone, IAEA, INDC(NDS)-0833, 2021). A site's number counts its element's sites in the structure's order.", "The gradients are those of the magnetic state, whose order, uneven filling of the orbitals or slight distortion can give a site a gradient or an asymmetry that the structure's symmetry forbids. Where it makes a site's atoms differ, the largest is given. An NQR line leaves out the hyperfine field of that order, which would split it.", "The remaining notes are on the crystal's structure and ground state.", "The gap in r²SCAN+U may be too narrow, but a U on Mo or W can also open a gap in a crystal that is really a metal.", "r²SCAN+U can choose the wrong magnetic order, or give one to a crystal that really has none.", "A U can give moments to a compound with one d electron that really has none, as it does the metal SrVO₃, and VO₂, whose ions really pair."], "caution": "Some of these results are doubtful; see the notes after them.", "values": {"sites": {"Y1": {"Vzz_1e21_V_per_m2": 11.9, "asymmetry": 0.79}, "Y2": {"Vzz_1e21_V_per_m2": -8.16, "asymmetry": 0.59}, "Mo": {"Vzz_1e21_V_per_m2": -8.7, "asymmetry": 0.55, "isotope": "95Mo", "quadrupole_coupling_size_MHz": 4.63, "highest_NQR_line_MHz": 1.32}, "O1": {"Vzz_1e21_V_per_m2": 0.81, "asymmetry": 0.18, "Vzz_axis": "at 77° to its shortest bond (to Y)", "isotope": "17O", "quadrupole_coupling_size_MHz": 0.501, "highest_NQR_line_MHz": 0.149}, "O2": {"Vzz_1e21_V_per_m2": 2.92, "asymmetry": 0.22, "Vzz_axis": "along c", "isotope": "17O", "quadrupole_coupling_size_MHz": 1.81, "highest_NQR_line_MHz": 0.538}, "O3": {"Vzz_1e21_V_per_m2": -2.33, "asymmetry": 0.91, "Vzz_axis": "along a", "isotope": "17O", "quadrupole_coupling_size_MHz": 1.44, "highest_NQR_line_MHz": 0.387}, "O4": {"Vzz_1e21_V_per_m2": 1.52, "asymmetry": 0.98, "isotope": "17O", "quadrupole_coupling_size_MHz": 0.939, "highest_NQR_line_MHz": 0.249}, "O5": {"Vzz_1e21_V_per_m2": 1.6, "asymmetry": 0.51, "Vzz_axis": "at 24° to its shortest bond (to Mo)", "isotope": "17O", "quadrupole_coupling_size_MHz": 0.993, "highest_NQR_line_MHz": 0.285}}}, "structure": {"cell": {"a": 7.443, "b": 10.436, "c": 7.407}, "sites": [["Y", "4a", 0.0246, 0, 0], ["Y", "8c", 0.2321, 0.2675, 0.7545], ["Mo", "4a", 0.5017, 0, 0], ["O", "4b", 0, 0.1307, 0.25], ["O", "4b", 0, 0.5727, 0.25], ["O", "4b", 0, 0.8631, 0.25], ["O", "8c", 0.1873, 0.375, 0.0353], ["O", "8c", 0.2027, 0.3783, 0.4737]], "relaxed_in": "r²SCAN+U (U = 2.7 eV on Mo)", "starting_structure": "a calculated one from the Alexandria database"}, "ground_state": {"method": "r²SCAN+U", "program": "dft", "energy_above_hull_meV_per_atom": 1, "magnetic_order": "ferromagnetic", "kind_of_order_is_decided_in_this_method": false}, "notes_on_the_results": {"notes": ["By Löwdin's projections, O2's p orbital along the axis of Vzz holds 1.61 electrons, and the two across it 1.69 each on average; O3's p orbital along the axis of Vzz holds 1.69 electrons, and the two across it 1.67 each on average; O5's p orbital along the axis of Vzz holds 1.65 electrons, and the two across it 1.68 each on average. These counts move charge from anions to cations, so they compare only between sites with like neighbours, and to about 0.03 electron. So small an imbalance says little about the gradient.", "Where the asymmetry is near 1, Vzz's sign and axis say little.", "The remaining notes are on the crystal's structure and ground state.", "The magnetic order is undecided, since the lowest states are too close to rank with confidence.", "The gap depends on the order: in r²SCAN+U and on the same k-points, another state, with opposed spins and no net moment, has a gap that is 0.17 eV wider.", "The electrons with a U may settle in several states, and this is the lowest that a search found in this cell."]}, "run_times": {"this_property": ["r²SCAN+U single point with electric field gradients (22 atoms, 192 k-points, spin-polarised): 30 s on 16 vCPUs (AMD EPYC).", "r²SCAN+U single point (22 atoms, 192 k-points, spin-polarised): 39 s on 16 vCPUs (AMD EPYC).", "Together these used 18 vCPU-minutes."]}}